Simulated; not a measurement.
{"formula": "ScSi", "space_group": "Cmcm", "property": "core-level shift in X-ray photoemission", "of": {"line": "Si 2p", "reference": "silicon, in space group 227"}, "method": {"name": "r²SCAN without spin–orbit coupling, with a core electron lifted to the Fermi level on one atom in a supercell of 48 atoms, and the valence electrons relaxed (ΔSCF). Our own script subtracts the reference crystal's result", "program": "VASP 6.6.1, with our DFT code and pydefect 0.10.1 for a charged supercell's images", "known_error": "In our tests on 43 lines of metals it missed the measured shifts by 0.3 eV on average, and Pd's and Pt's in intermetallics were about 0.6 too high."}, "notes": ["The reference is counted from its valence band's top, so the shift is higher than it would be from its Fermi level, by up to its gap. The reference's hole is corrected for its periodic images, and that is subtracted with it.", "A positive shift is a higher binding energy than the reference's. The initial-state part is from the level's depth in the ground state, and the screening part is positive where the hole is screened less well than in the reference. Satellites, vibrations and surfaces are left out.", "The level's depth is from the crystal's own cell, and the screening part from two runs of the supercell with the same settings, with the hole and without. There the hole's atom is a species of its own, and the others may have softer PAW files.", "The reference was calculated at its measured structure."], "values": {"binding_energy_from_the_fermi_level_eV": 98.46, "binding_energy_shift_eV": -0.33, "initial_state_part_eV": 0.0, "screening_part_eV": -0.33, "counted_from": "the Fermi level", "reference_counted_from": "the valence band's top"}, "structure": {"cell": {"a": 3.992, "b": 9.892, "c": 3.663}, "sites": [["Sc", "4c", 0, 0.139, 0.25], ["Si", "4c", 0, 0.4193, 0.25]], "relaxed_in": "r²SCAN", "starting_structure": "a calculated one from the Materials Project"}, "ground_state": {"method": "r²SCAN", "program": "our DFT code", "energy_above_hull_meV_per_atom": 0, "magnetic_order": "none"}, "run_times": {"this_property": ["Our DFT code, r²SCAN DFPT permittivity and Born charges with their ground state (2 atoms, 9×9×9 k-mesh, 9×9×9 k-mesh for the density and further k-points of its own for the field's response): 3 s on 4 vCPUs (AMD EPYC).", "pydefect, image-charge correction: 2 s on 4 vCPUs (AMD EPYC).", "Its runs, timed or not, include those on its reference."]}}